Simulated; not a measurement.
{"formula": "CuScOSe", "space_group": "P4/nmm", "property": "Bader charges", "method": {"name": "r²SCAN, with Bader's analysis of the density", "program": "our DFT code", "known_error": "In our tests on over 100 crystals, our DFT code's and VASP's mean charges of an element differed by 0.01 e in the median, and by about 0.3 e at most, in perchlorates, where our DFT code's match a calculation with all the electrons."}, "notes": ["A Bader charge is not an oxidation state: in a salt it's usually smaller, and in an alloy it also counts how the atoms share the space.", "Our own script averages the atoms' charges, and gives any maximum of the density on a bond between two like atoms of a non-metal or metalloid to those atoms.", "The remaining notes are on the crystal's structure and ground state.", "r²SCAN puts Cu's and Ag's filled d levels too high, so such a compound's gap is typically 0.6 to 1.1 eV too narrow, and can close."], "values": {"mean_charges_e": {"Cu": 0.35, "Sc": 2.02, "O": -1.34, "Se": -1.03}, "mean_basin_volumes_Å3": {"Cu": 12.4, "Sc": 9.6, "O": 11.6, "Se": 25.3}}, "structure": {"origin_choice": 2, "cell": {"a": 3.68, "c": 8.712}, "sites": [["Cu", "2a", 0.75, 0.25, 0], ["Sc", "2c", 0.25, 0.25, 0.3852], ["O", "2b", 0.75, 0.25, 0.5], ["Se", "2c", 0.25, 0.25, 0.8054]], "relaxed_in": "r²SCAN", "starting_structure": "a calculated one from the Open Quantum Materials Database"}, "ground_state": {"method": "r²SCAN", "program": "our DFT code", "energy_above_hull_meV_per_atom": 61, "magnetic_order": "none"}, "run_times": {"this_property": ["Our DFT code, r²SCAN single point with Bader charges (8 atoms, 294 k-points): 12 s on 4 vCPUs (AMD EPYC)."]}}